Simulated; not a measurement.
{"formula": "BaCa3Mg8", "space_group": "R3m", "property": "orbital make-up of the electronic states", "method": {"name": "r²SCAN, with Löwdin's projections of the states", "program": "our DFT code", "known_error": "In our tests on 61 crystals, our DFT code and VASP agreed within 0.05 eV on a centre and 1 point on a share nine times in ten, but another choice of orbitals often changes a share by 10 to 60% of itself, and typically moves a centre by 0.1 eV, or by 0.3 for an early metal's d and 0.7 for a metal's p."}, "notes": ["Our DFT code projects the states on free atoms' orbitals, made orthogonal by Löwdin's method, and our own script averages over energy, so counts and shares are approximate.", "A shell's centre is the mean energy of the middle 80% of its filled states, over all its element's atoms, and its marks are the means around their 10% and 90% points. Its count includes its share of the bonds, so a formally empty shell has one too.", "Energies are from the Fermi level, and states are counted down to −17 eV. A shell may have gaps between its marks, so its centre is a mean and needn't be a level. Weight in a distant band can pull a mark far out, and the centre too.", "Densities of states are of both spins, and are converged to about 5%, except beside narrow peaks and in dips. Those at the Fermi level are averaged over about 0.1 eV, so beside a steep edge they take in its tail.", "The empty d shells of Ba and Ca are projected on for the shares, and not for the counts.", "The d shells of Ba and Ca are wide enough to take in part of the neighbours' states, so their weight at the Fermi level can be too high.", "These states are calculated without spin–orbit coupling, which would split Ba 5p."], "caution": "Some of these results are doubtful; see the notes after them.", "structure": {"cell": {"a": 6.311, "c": 31.041}, "sites": [["Ba", "3a", 0, 0, 0], ["Ca", "3a", 0, 0, 0.1261], ["Ca", "3a", 0, 0, 0.4991], ["Ca", "3a", 0, 0, 0.6224], ["Mg", "3a", 0, 0, 0.3114], ["Mg", "3a", 0, 0, 0.8124], ["Mg", "9b", 0.1656, 0.8344, 0.3978], ["Mg", "9b", 0.1681, 0.8319, 0.8933]], "relaxed_in": "r²SCAN", "starting_structure": "a calculated one from the Alexandria database"}, "values": {"filled_shells": {"Ba 5p": {"electrons_per_atom": 6.0, "centre_eV": -13.9, "lower_mark_eV": -13.9, "upper_mark_eV": -13.9}}, "states_at_the_fermi_level_per_eV_per_atom": 0.73, "mean_states_per_eV_per_atom_in_ranges_from_the_fermi_level": {"−1.5 to 0 eV": 0.56, "−0.3 to 0 eV": 0.71, "0 to 0.3 eV": 0.65, "0 to 1.5 eV": 0.72}, "shares_at_the_fermi_level_percent": {"Ca 3d": 29, "Ba 5d": 17, "the rest": 54}, "states_at_the_fermi_level_per_eV_per_atom_of_its_element": {"Ba 5d": 1.5, "Ca 3d": 0.85}}, "ground_state": {"method": "r²SCAN", "program": "our DFT code", "energy_above_hull_meV_per_atom": 16, "magnetic_order": "none"}, "notes_on_the_results": {"notes": ["Within 1.5 eV of the Fermi level the density of states, per eV and atom and averaged over about 0.1 eV, is highest (0.94) at +1.20 eV. Within 1.5 eV of the Fermi level it is lowest (0.38) at −1.05 eV.", "The rest of the states lies in shells that aren't named, such as most elements' outer s, or in no orbital, as between the atoms. At the Fermi level it is so large that the named shells are a poor description. Most metals' empty p shells aren't projected on, so their neighbours' counts and shares take in part of that weight."]}, "run_times": {"this_property": ["Our DFT code, r²SCAN single point with density of states, 2 runs (12 atoms, 7×7×7 k-mesh, 12×12×12 k-mesh for the density of states): 58 s each on 16 vCPUs (AMD EPYC).", "Of these, the runs added for the analysis of the shells (methods run: r²SCAN) used 15 vCPU-minutes.", "Of these, the runs added for the analysis of the Fermi level (methods run: r²SCAN) used 15 vCPU-minutes.", "A calculation may also rest on runs that weren't added for it."]}}